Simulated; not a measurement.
{"formula": "Ag2(NO3)Cl", "space_group": "Pnma", "property": "large polarons", "method": {"name": "r²SCAN, by Fröhlich's model and Feynman's solution of it, from the band masses, the Born charges and the vibrations at Γ", "program": "dft", "known_error": "In our tests on six simple semiconductors and halides, the electrons' coupling lay within 20% of the value that follows from measurements in five (listed by Devreese, arXiv:cond-mat/0004497) and was half of it in CuCl (whose measured phonon we took from memory), and holes, edges of d or f bands and compounds of Pb, Bi or Po weren't tested."}, "notes": ["Masses are in electron masses, at the polar phonons' energy from each band edge, and α is the Fröhlich coupling. The model leaves out short-range forces, which can trap a carrier whatever its α.", "Here k is in the reciprocal vectors of the cell that is given.", "The remaining notes are on the crystal's structure and ground state.", "r²SCAN puts Cu's and Ag's filled d levels too high, so such a compound's gap is typically 0.8 to 1.5 eV too narrow, and can close."], "caution": "Some of these results are doubtful; see the notes after them.", "values": {"electron_frohlich_coupling": null, "electron_polaron_binding_meV": null, "electron_polaron_mass_m_e": null, "hole_frohlich_coupling": null, "hole_polaron_binding_meV": null, "hole_polaron_mass_m_e": null, "mean_longitudinal_polar_phonon_meV": null}, "structure": {"cell": {"a": 6.508, "b": 5.068, "c": 12.649}, "sites": [["Ag", "4c", 0.1423, 0.25, 0.2495], ["Ag", "4c", 0.2429, 0.25, 0.969], ["N", "4c", 0.1476, 0.25, 0.6478], ["Cl", "4c", 0.3932, 0.25, 0.4113], ["O", "4c", 0.2968, 0.25, 0.7101], ["O", "8d", 0.0709, 0.036, 0.6165]], "relaxed_in": "r²SCAN", "starting_structure": "a measured one from the Crystallography Open Database"}, "ground_state": {"method": "r²SCAN", "program": "dft", "energy_above_hull_meV_per_atom": 1, "magnetic_order": "none"}, "notes_on_the_results": {"notes": ["A vibration at Γ is imaginary, at 66i cm⁻¹, so the crystal would distort. That vibration's kinetic energy is 87% O and 11% Cl.", "ε∞ is 3.75. What follows is for the undistorted crystal, and leaves out any vibration that stays imaginary with the long wave's own field. By the others, 1/ε∞ − 1/ε₀, as a mean over directions, is 0.159. The longitudinal polar modes that screen most lie between 8 and 26 meV. One mean stands for them only roughly. Of all this, only ε∞ counts as a value.", "Electrons, at a point near k = (0.4, 0, 0): the conductivity mass is 1.5, and α uses ⟨√m⟩² = 1.9. Summed over the polar modes, α is 6.21, and with a mean phonon of 20 meV the length √(ħ/2mω) is 10.0 Å. The polaron is bound by 143 meV, and its mass is 68. With the band's anisotropy, the coupling is taken to add to the polaron's mass as α = 8.49 would in a round band. By direction and band, the masses run from about 0.63 to 5.5 or more, so one mass stands for them only roughly. The polaron's binding and mass are unsure, since so strongly coupled a carrier may well trap itself and hop, which a large polaron's model doesn't describe. None of these numbers for the electrons counts as a value, since the crystal would distort.", "Holes, at a point near k = (0, 0.43, 0): the conductivity mass is 2.8, and α uses ⟨√m⟩² = 3.4. Summed over the polar modes, α is 8.30, and with a mean phonon of 21 meV the length √(ħ/2mω) is 7.4 Å. The polaron is bound by 211 meV, and its mass is 270. With the band's anisotropy, the coupling is taken to add to the polaron's mass as α = 9.74 would in a round band. By direction and band, the masses run from about 1.3 to 12 or more, so one mass stands for them only roughly. The polaron's binding and mass are unsure, since so strongly coupled a carrier may well trap itself and hop, which a large polaron's model doesn't describe. None of these numbers for the holes counts as a value, since the crystal would distort, and since in r²SCAN another valley at a point near k = (0, 0.5, 0.49), or a flat stretch of the band, lies within 0.05 eV of their edge, and the model leaves that out."]}, "run_times": {"this_property": ["r²SCAN DFPT Γ-point phonons, permittivity and Born charges with their ground state (28 atoms, 40 k-points, further k-points of its own for the field's response): 3.4 min on 16 vCPUs (Intel Xeon).", "r²SCAN single point with band energies, 2 runs (28 atoms, 24 k-points): 28 s (bands at 98 k-points) and 48 s (bands at 99 k-points) on 16 vCPUs (Intel Xeon).", "r²SCAN single point with band energies, 3 runs (28 atoms, 24 k-points): from 24 s (bands at 1 k-point) to 26 s (bands at 4 k-points) on 4 vCPUs (Intel Xeon), summing to 75 s.", "Together these used 80 vCPU-minutes."]}}